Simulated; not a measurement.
{"formula": "Cu2SeS3", "space_group": "Pm", "property": "electric field gradients and quadrupole couplings", "method": {"name": "r²SCAN", "program": "dft", "known_error": "In our tests on 74 crystals, 83 quadrupole couplings of various elements lay typically 10% from the measured ones, and within 25% four times in five, though small ones can be far off."}, "notes": ["The gradients are for atoms at rest. Vzz is the tensor's principal value of largest size. A coupling is the size of eQVzz/h, for the isotope's tabulated quadrupole moment Q (Stone, IAEA, INDC(NDS)-0833, 2021). A site's number counts its element's sites in the structure's order."], "caution": "Some of these results are doubtful; see the notes after them.", "values": {"sites": {"Cu1": {"Vzz_1e21_V_per_m2": -1.19, "asymmetry": 0.03, "Vzz_axis": "at 65° to its shortest bond (to S)", "isotope": "63Cu", "quadrupole_coupling_size_MHz": 6.31, "highest_NQR_line_MHz": 3.16}, "Cu2": {"Vzz_1e21_V_per_m2": -1.33, "asymmetry": 0.21, "Vzz_axis": "at 53° to its shortest bond (to S)", "isotope": "63Cu", "quadrupole_coupling_size_MHz": 7.09, "highest_NQR_line_MHz": 3.57}, "Se": {"Vzz_1e21_V_per_m2": 41.3, "asymmetry": 0.19}, "S1": {"Vzz_1e21_V_per_m2": 17.0, "asymmetry": 0.11, "isotope": "33S", "quadrupole_coupling_size_MHz": 28.6, "highest_NQR_line_MHz": 14.3}, "S2": {"Vzz_1e21_V_per_m2": 18.5, "asymmetry": 0.08, "isotope": "33S", "quadrupole_coupling_size_MHz": 31.0, "highest_NQR_line_MHz": 15.5}, "S3": {"Vzz_1e21_V_per_m2": 18.2, "asymmetry": 0.18, "isotope": "33S", "quadrupole_coupling_size_MHz": 30.5, "highest_NQR_line_MHz": 15.3}}}, "structure": {"cell": {"a": 4.782, "b": 3.636, "c": 5.931, "beta": 90.17}, "sites": [["Cu", "1a", 0, 0, 0], ["Cu", "1b", 0.4755, 0.5, 0.4768], ["Se", "1a", 0.8107, 0, 0.6022], ["S", "1a", 0.1716, 0, 0.379], ["S", "1b", 0.3205, 0.5, 0.8894], ["S", "1b", 0.6631, 0.5, 0.0938]], "relaxed_in": "r²SCAN", "starting_structure": "a calculated one from the Open Quantum Materials Database"}, "ground_state": {"method": "r²SCAN", "program": "dft", "energy_above_hull_meV_per_atom": 34, "magnetic_order": "none"}, "notes_on_the_results": {"notes": ["At Cu1, a coarser mesh of k-points changes the gradient by 6%.", "By Löwdin's projections, Cu1's d orbitals hold 9.65 electrons, and dxy + dx²−y² − (dxz + dyz)/2 − dz² is −0.02, with z along the axis of Vzz; Cu2's d orbitals hold 9.65 electrons, and dxy + dx²−y² − (dxz + dyz)/2 − dz² is −0.01, with z along the axis of Vzz. These counts move charge from anions to cations, so they compare only between sites with like neighbours, and to about 0.03 electron. A positive imbalance makes Vzz more positive, but uneven p orbitals, which aren't counted, often outweigh it.", "At Se, S1, S2 and S3, a coarser mesh of k-points may change the gradient by up to a quarter, or by 0.04 × 10²¹ V/m² where it is small."]}, "run_times": {"this_property": ["r²SCAN single point with electric field gradients, 2 runs (6 atoms): 23 s (1,760 k-points) and 37 s (3,780 k-points) on 16 vCPUs (AMD EPYC).", "r²SCAN single point (6 atoms, 840 k-points): 51 s on 4 vCPUs (AMD EPYC).", "Together these used 19 vCPU-minutes."]}}